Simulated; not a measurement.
{"formula": "PdPt9Al2", "space_group": "P4/mmm", "property": "plasma frequency and Fermi velocity", "method": {"name": "r²SCAN", "program": "The DFT code and BoltzTraP2 26.3.1", "known_error": "In our tests on 28 metals, its plasma frequencies missed the measured ones by 13% in the median and were mostly too high, most of all in the magnets Fe and FeSn, at 1.7 and 2.6 times the measured."}, "notes": ["BoltzTraP2 interpolated the bands from 1836 irreducible k-points. The sums over the Fermi surface are at 300 K, without spin–orbit coupling. The plasma frequency is Drude's, unscreened. All electrons are taken to have one mean free path λ, which isn't calculated. Correlations that make electrons heavier are left out."], "values": {"plasma_frequency_eV": 4.21, "rms_fermi_velocity_1e5_m_per_s": 3.44, "resistivity_times_mean_free_path_1e-16_ohm_m2": 10.2, "lowest_plasma_frequency_eV": 3.54, "highest_plasma_frequency_eV": 4.51, "resistivity_times_mean_free_path_along_best_axis_1e-16_ohm_m2": 9.09, "resistivity_times_mean_free_path_along_worst_axis_1e-16_ohm_m2": 13.5}, "structure": {"cell": {"a": 3.912, "c": 11.666}, "sites": [["Pd", "1a", 0, 0, 0], ["Pt", "1c", 0.5, 0.5, 0], ["Pt", "2e", 0, 0.5, 0.5], ["Pt", "2h", 0.5, 0.5, 0.3363], ["Pt", "4i", 0, 0.5, 0.1724], ["Al", "2g", 0, 0, 0.331]], "relaxed_in": "r²SCAN", "starting_structure": "a calculated one from the Alexandria database"}, "ground_state": {"method": "r²SCAN", "program": "dft", "energy_above_hull_meV_per_atom": 15, "magnetic_order": "none"}, "notes_on_the_results": {"notes": ["The plasma frequency is 4.51 eV in the ab plane and 3.54 along c, with a root mean square of 4.21. On their own k-mesh, these sums have 0.85 states per eV and atom at the Fermi level.", "The resistivity times λ is 9.09 × 10⁻¹⁶ Ω m² in the ab plane and 13.5 along c, with a harmonic mean of 10.2."]}, "run_times": {"this_property": ["r²SCAN single point with band energies (12 atoms, 256 k-points, bands at 56 k-points): 19 s on 4 vCPUs (AMD EPYC).", "r²SCAN single point with band energies, 9 runs (12 atoms, 256 k-points): from 11 s (bands at 126 k-points) to 33 s (bands at 918 k-points) on 16 vCPUs (AMD EPYC), summing to 3.4 min.", "BoltzTraP2, band interpolation and Boltzmann transport, 5 runs (12 atoms, 9 bands): from 4 s (56 irreducible k-points) to 25 s (1,836 irreducible k-points) on 4 vCPUs (AMD EPYC), summing to 47 s.", "Together these used 59 vCPU-minutes."]}}